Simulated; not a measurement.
{"formula": "Sr3(BO3)P", "space_group": "P6_3/mmc", "property": "phonon spectrum", "method": {"name": "harmonic phonons by finite displacements in r²SCAN", "program": "The DFT code for the forces and phonopy 4.13 for the interpolation, with our own scripts for the force constants and sums", "known_error": "In our tests of r²SCAN on insulators without moments, the highest optical frequency at Γ, without any longitudinal shift, was typically 1.3% from the measured one (91 crystals) and the entropy at 298 K 1.2% (62), with nine in ten within about 6 and 4%, but one soft polar mode was 30% too low."}, "notes": ["The force constants are from frozen waves at 4 distinct wavevectors, on a superlattice that is at least 10 Å across.", "The LO–TO splitting is from Born charges and ε∞ found by perturbation theory with r²SCAN.", "The optical frequencies at Γ are without the shift of the longitudinal modes.", "The sums over the modes are given whether or not the crystal survives to each temperature, and leave out anharmonicity and thermal expansion.", "An instability between the calculated wavevectors could be missed, as could a weak one to a uniform strain.", "The Debye temperature is that of a Debye spectrum with the same mean frequency, and can lie far from the usual one, which rests on the sound waves.", "The dispersion's lines are in the reciprocal axes of the conventional cell, and run from Γ up to the wave that doubles the primitive cell. A point with * is interpolated, which is least sure for the lowest branches, and can make a real mode imaginary. At ζ = 0 the longitudinal modes have their shift for that direction.", "The remaining notes are on the crystal's structure and ground state.", "The gap in r²SCAN is typically 20 to 30% too narrow, by our tests."], "values": {"has_imaginary_modes": false, "highest_frequency_cm-1": 1312, "optical_frequencies_at_gamma_cm-1": [62, 62, 86, 89, 89, 118, 118, 128, 138, 145, 145, 152, 152, 152, 154, 154, 156, 156, 180, 195, 201, 201, 221, 221, 221, 221, 222, 222, 223, 223, 257, 258, 312, 593, 593, 594, 594, 732, 749, 950, 950, 1254, 1254, 1255, 1255], "highest_longitudinal_frequency_at_gamma_cm-1": 1300, "frequencies_at_zone_boundary_cm-1": {"A": [38, 38, 38, 38, 57, 57, 106, 106, 106, 106, 133, 133, 149, 149, 149, 149, 156, 156, 156, 156, 168, 168, 201, 201, 221, 221, 221, 221, 223, 223, 223, 223, 252, 252, 315, 315, 594, 594, 594, 594, 748, 748, 950, 950, 1254, 1254, 1254, 1254], "M": [60, 69, 84, 90, 97, 98, 101, 111, 119, 125, 136, 139, 141, 142, 142, 154, 156, 160, 167, 177, 192, 198, 200, 211, 212, 215, 224, 224, 230, 231, 260, 260, 283, 283, 310, 312, 590, 591, 615, 620, 732, 734, 935, 935, 1247, 1248, 1299, 1312], "L": [68, 68, 88, 88, 92, 92, 113, 113, 116, 116, 139, 139, 142, 142, 148, 148, 155, 155, 179, 179, 196, 196, 202, 202, 214, 214, 224, 224, 231, 231, 260, 260, 283, 283, 311, 311, 590, 590, 617, 617, 733, 733, 935, 935, 1248, 1248, 1305, 1305]}, "dispersion_cm-1": {"(ζ, 0, 0)": {"ζ = 0": [0, 0, 0, 62, 62, 86, 89, 89, 118, 118, 128, 138, 145, 145, 152, 152, 152, 154, 154, 156, 180, 183, 195, 201, 201, 221, 221, 221, 221, 222, 223, 223, 257, 258, 305, 312, 593, 594, 594, 597, 732, 749, 950, 950, 1254, 1255, 1255, 1300], "ζ = 1/4*": [49, 61, 65, 81, 90, 96, 96, 101, 116, 118, 133, 136, 142, 144, 144, 148, 154, 156, 167, 173, 183, 194, 198, 208, 218, 218, 219, 220, 220, 226, 239, 240, 269, 287, 297, 307, 592, 593, 604, 608, 733, 739, 941, 942, 1250, 1253, 1284, 1306], "ζ = 1/2": [60, 69, 84, 90, 97, 98, 101, 111, 119, 125, 136, 139, 141, 142, 142, 154, 156, 160, 167, 177, 192, 198, 200, 211, 212, 215, 224, 224, 230, 231, 260, 260, 283, 283, 310, 312, 590, 591, 615, 620, 732, 734, 935, 935, 1247, 1248, 1299, 1312]}, "(ζ, ζ, 0)": {"ζ = 0": [0, 0, 0, 62, 62, 86, 89, 89, 118, 118, 128, 138, 145, 145, 152, 152, 152, 154, 154, 156, 180, 183, 195, 201, 201, 221, 221, 221, 221, 222, 223, 223, 257, 258, 305, 312, 593, 594, 594, 597, 732, 749, 950, 950, 1254, 1255, 1255, 1300], "ζ = 1/3*": [58, 82, 88, 88, 89, 89, 105, 120, 120, 122, 122, 131, 143, 162, 162, 162, 163, 163, 180, 180, 192, 192, 196, 198, 198, 212, 230, 234, 259, 259, 276, 276, 281, 281, 281, 282, 602, 602, 604, 611, 733, 733, 933, 933, 1257, 1265, 1294, 1294], "ζ = 1/2": [60, 69, 84, 90, 97, 98, 101, 111, 119, 125, 136, 139, 141, 142, 142, 154, 156, 160, 167, 177, 192, 198, 200, 211, 212, 215, 224, 224, 230, 231, 260, 260, 283, 283, 310, 312, 590, 591, 615, 620, 732, 734, 935, 935, 1247, 1248, 1299, 1312]}, "(0, 0, ζ)": {"ζ = 0": [0, 0, 0, 62, 62, 86, 89, 89, 118, 118, 128, 138, 145, 145, 152, 152, 152, 154, 154, 156, 156, 180, 201, 201, 221, 221, 221, 221, 222, 222, 223, 223, 246, 258, 312, 318, 593, 593, 594, 594, 748, 749, 950, 950, 1254, 1254, 1255, 1255], "ζ = 1/4*": [19, 19, 30, 54, 54, 77, 96, 96, 114, 114, 130, 137, 147, 147, 151, 151, 155, 155, 156, 156, 158, 177, 201, 201, 221, 221, 221, 221, 222, 222, 223, 223, 248, 257, 313, 317, 594, 594, 594, 594, 748, 749, 950, 950, 1254, 1254, 1255, 1255], "ζ = 1/2": [38, 38, 38, 38, 57, 57, 106, 106, 106, 106, 133, 133, 149, 149, 149, 149, 156, 156, 156, 156, 168, 168, 201, 201, 221, 221, 221, 221, 223, 223, 223, 223, 252, 252, 315, 315, 594, 594, 594, 594, 748, 748, 950, 950, 1254, 1254, 1254, 1254]}}, "density_of_states": {"bin_width_cm-1": 100, "percent_of_modes": [13, 34, 25, 3, 0, 4, 4, 4, 0, 4, 0, 0, 7, 2]}, "mean_frequency_cm-1": 355, "mean_frequency_by_element_cm-1": {"Sr": 128, "B": 897, "P": 184, "O": 460}, "debye_temperature_of_the_mean_frequency_K": 682, "widest_gap_cm-1": 297, "branch_groups": [{"branches": 36, "range_cm-1": [0, 318], "kinetic_energy_percent": {"Sr": 50, "O": 30, "P": 17}}, {"branches": 4, "range_cm-1": [590, 620], "kinetic_energy_percent": {"O": 91}}, {"branches": 2, "range_cm-1": [732, 749], "kinetic_energy_percent": {"B": 78, "O": 22}}, {"branches": 2, "range_cm-1": [933, 950], "kinetic_energy_percent": {"O": 100}}, {"branches": 4, "range_cm-1": [1247, 1312], "kinetic_energy_percent": {"B": 74, "O": 26}}], "zero_point_energy_meV_per_atom": 66.1, "vibrational_free_energy_meV_per_atom": {"50 K": 66, "100 K": 63, "200 K": 50, "298 K": 28, "600 K": -76, "1000 K": -268}, "vibrational_entropy_J_per_K_mol_atoms": {"50 K": 2.2, "100 K": 7.8, "200 K": 17.8, "298 K": 25.1, "600 K": 39.9, "1000 K": 51.9}, "isochoric_heat_capacity_J_per_K_mol_atoms": {"50 K": 4.9, "100 K": 11.5, "200 K": 17.0, "298 K": 19.4, "600 K": 22.7, "1000 K": 24.0}, "isochoric_specific_heat_at_298_K_J_per_g_K": 0.44, "mean_on_site_force_constant_N_per_m": {"Sr": 98, "B": 618, "P": 65, "O": 296}, "rms_displacement_along_one_axis_at_298_K_Å": {"Sr": 0.091, "B": 0.078, "P": 0.098, "O": 0.093}, "rms_displacement_along_one_axis_at_0_K_Å": {"Sr": 0.042, "B": 0.053, "P": 0.056, "O": 0.059}, "rms_displacement_by_axis_at_298_K_Å": {"Sr": {"c": 0.094, "perpendicular to c": 0.089}, "B": {"c": 0.093, "perpendicular to c": 0.07}, "P": {"c": 0.089, "perpendicular to c": 0.102}, "O": {"c": 0.116, "perpendicular to c": 0.078}}}, "structure": {"cell": {"a": 5.262, "c": 12.742}, "sites": [["Sr", "2b", 0, 0, 0.25], ["Sr", "4f", "1/3", "2/3", 0.6009], ["B", "2c", "1/3", "2/3", 0.25], ["P", "2a", 0, 0, 0], ["O", "6h", 0.4845, 0.969, 0.25]], "relaxed_in": "r²SCAN", "starting_structure": "a measured one from the Crystallography Open Database"}, "ground_state": {"method": "r²SCAN", "program": "dft", "energy_above_hull_meV_per_atom": 0, "magnetic_order": "none"}, "notes_on_the_results": {"notes": ["The zone's boundary is listed only where a wave doubles the cell. The softest mode there has 76% of its kinetic energy on Sr and 14% on O, and moves the atoms mostly perpendicular to c."]}, "run_times": {"this_property": ["r²SCAN single point (16 atoms, 144 k-points): 17 s on 4 vCPUs (AMD EPYC).", "r²SCAN single point, 31 runs: from 13 s (16 atoms, 144 k-points) to 53 s (32 atoms, 72 k-points) on 16 vCPUs (AMD EPYC), summing to 19 min.", "r²SCAN DFPT permittivity and Born charges with their ground state (16 atoms, 75 k-points, further k-points of its own for the field's response): 12 s on 16 vCPUs (AMD EPYC).", "phonopy, phonon spectrum and thermal properties from given force constants (16 atoms): 3 s on 4 vCPUs (AMD EPYC).", "phonopy, phonon density of states from given force constants (16 atoms): 2 s on 4 vCPUs (AMD EPYC).", "phonopy, phonon dispersion from given force constants (16 atoms): 2 s on 4 vCPUs (AMD EPYC).", "Together these used 5.1 vCPU-hours."]}}